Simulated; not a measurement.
{"film": "amorphous InGaZnO₄ (cooled at 270 K/ps)", "defect": "a proton", "series": "Protons in whole cells of amorphous In–Ga–Zn oxides, from film to film", "method": "Plane-wave PAW DFT in our DFT code, at the one k-point (¼, ¼, ¼) and at the film's own fixed lattice. r²SCAN found the structures, with the middle of a smooth cutoff at 330 eV in the searches and then at 540 eV. HSE06, DD-PBE0 and HISS are single points at those structures, at 510 eV. DD-PBE0 has 1/ε∞ = 0.279 of exact exchange, by the film's calculated ε∞, and HISS is a double range-separated hybrid. An even number of electrons was relaxed without spin, and then tested for a lower magnetic state in r²SCAN, but not in the hybrids. \"HSE06, relaxed\" has each structure converged again in HSE06. The search alone was at the k-point (½, ½, ½). A site is named by the metals about its O in the perfect film. The proton was relaxed from three starts on every O, and from more on the lower ones, with no anneal of the film. The hydride was relaxed in holes throughout the cell, and again about the lowest. A minimum or a hop wasn't kept if its atoms that move over 0.5 Å are 20 or more, and form a chain across the cell, and so join their own images. A glass can relax for good when it's disturbed. So at low or limiting minima the defect was undone and the film relaxed, and any gain of over 0.05 eV was added back there, and at each minimum that is nearer to that film than to the first. That test can miss a gain, so a low site may still owe some of its depth to one. It can also find a gain that a form hadn't taken, which puts that form too high. At −1, H was also searched throughout the cell as a hydroxyl beside two electrons that metals trap, mostly by drawing two metals together as the O between them made way. That search was at (¼, ¼, ¼), and passed over any form whose undoing left the glass itself lower. Each such form has its own correction for images. It had no hops, so how fast it arises is unknown. Hops between those minima were then tried in rounds, the likeliest to carry the flow first, by nudged elastic bands or from guessed saddles, and each saddle was converged and relaxed down both sides. It gets the lesser of their gains, and lies no lower than either. A converged elastic band also joins its own ends, at its top, and a low one that failed to was run longer, with twice the images. A band can step over a narrow saddle or a gain, or pass through a minimum or a hop that spans the cell, and so may join its ends too low. The search paired only minima whose O lie within 3.5 Å in the perfect film, and tried at most two hops between two O. But the film can shift two O together, so a last stage also allowed pairs whose O lie further apart, and any hop that was guessed to be low. It tried those that were likely to lower the way across, in up to six rounds. The long-range barrier is the top of the lowest way that was found from a site to its own periodic image, over the cell's lowest site, without the zero-point energy. The diffusivity D is that of one defect in equilibrium on the whole periodic network, as the mean of three axes. The search aims at the lowest way in any direction, so D is often that of one channel, which repeats from cell to cell. Rates are from harmonic transition-state theory with quantum modes and no thermal expansion, times Skodje and Truhlar's tunnelling factor for a parabolic barrier. A prefactor is one saddle's rate divided by exp(−barrier/kT), so it includes the zero-point energy, which the barrier leaves out. Every method's rate has r²SCAN's prefactor, in which any other mode within 15 cm⁻¹ of zero counts as 15. The modes are the whole cell's, at the search's settings. A site's share of the time includes its vibrations' free energy, and a rate from the lowest site counts only for that site's share. Only the sites and saddles that matter most were converged at 540 eV, and have their own hybrids and modes. The rest keep the search's energies, moved as those moved on average, though a hybrid can reorder them by a few tenths of an eV. A linear fit of ours, of the hybrids' energies to interatomic distances, then picked any further minima of charge +1 that a hybrid might put under the lowest, and up to three of those were converged too. One was passed over if it lay in another relaxed film, or if its own or a neighbour's undoing showed a gain in r²SCAN, or by that fit one of over half its depth in a hybrid. No value is the fit's. It also picked saddles to converge, where their assumed heights made a hybrid's way across seem too low or too high. A step's free energy is never taken as lower than that of either end. Where unconverged minima more than halved D in that way, the weightiest were converged too. A missed hop would make D too low, and a missed deeper site too high. A real film also has rarer and deeper sites than one cell, and other defects that trap, so fewer defects should move more slowly there. A formation energy has the Fermi level at the same method's conduction edge, with the atoms at rest, counts O from ½O₂ and H from ½H₂, and has Kumagai and Oba's correction for a charge's images, as the mean over the cell's converged structures at that charge. The level is the Fermi level at which the lowest forms that were found at the two charges tie, wherever they lie in the cell. It's counted from that edge, so one in the gap is negative. D at the edge is for the Fermi level at the conduction edge, if the proton freely becomes the cell's lowest hydride or, where that was searched, its lowest hydroxyl beside two trapped electrons, which are assumed not to move. It counts H's own three modes in each. A hydride can in fact hop, which may raise it by several decades where the (+1/−1) level is in the gap, while a lower form at −1 would lower it. In, Ga and Zn count as bonded to O within 2.65, 2.35 and 2.5 Å, and to H within 2.45, 2.2 and 2.25. A bond to O is broken or made if it passes that by 0.15 Å on both sides.", "film's_making": "The film is modelled by 8 cubic, periodic and stoichiometric cells of 168 atoms, with no surface and no hydrogen of their own. A learned potential cooled each from a melt, at 270 K/ps from 1,900 to 700 K, at no pressure. r²SCAN relaxed the cells to zero pressure, though a cube keeps a shear stress of about 1 GPa, and aged them: it put a vacancy (neutral, and +2) or a proton at each O, or a hydride beside each metal atom, relaxed, undid that and relaxed again, and kept any form that was over 0.04 eV lower with no O–O or metal–metal bond. A wider search can still find lower ones. A sputtered or ALD film isn't made so, and its structure may differ.", "known_errors": "In six cells of different compositions, r²SCAN's search went on with more starts at every O and about 70% more hops, but within its limits on which minima it pairs. That moved the barrier by at most 0.04 eV (3%), and D at 300 °C by at most 0.4 of a decade. An anneal by a learned potential, of 32 ps at up to 900 K, then led to a deeper site in two, by 0.12 and 0.18 eV (9 and 15% of the barrier, and about a decade in D), or in all six, by up to 0.5, if changes that span the cell count. In 14 cells the lowest site and the two weightiest saddles were converged again in a cell eight times as large, in r²SCAN at the lower cutoff and with no new search. The heights of 27 saddles moved by 0.12 eV (root mean square; 9% of the mean barrier), and by up to 0.3, while 1 didn't converge. None of those cells was of lowered density. Some of a site's depth in a hybrid may be a gain of the film's that r²SCAN lacks. The remaining tests were of single hops in such films. At the full cutoff and with opposite finite differences, 12 hops' r²SCAN prefactors moved by 0.08 of a decade (root mean square; 20%), but the harmonic approximation itself wasn't tested. At the same structures, 31 r²SCAN barriers differed in VASP by 0.05 eV (root mean square; 6%). Against the RPA at the same structures, 36 barriers of defects with H were on average 12% lower in r²SCAN, and 7 to 8% in HSE06 and DD-PBE0, while HISS's scattered by 12%. For 24 of bare vacancies, the root mean square difference was 5% in HSE06 and DD-PBE0, 10% in r²SCAN and 14% in HISS.", "lab_check": "For H⁺ in crystalline In₂O₃, HSE06's diffusivity at 450 °C was 6 times the measured one, within our bar of 30 times, but its activation energy was 44% (0.21 eV) too high, which misses our bar of 25%. In amorphous InGaZnO₄, HSE06's diffusivity (a geometric mean of eight cells) was off from four measured ones by a factor of 12 (from the logarithms' root mean square), within the bar of 30, being about 12 times too low at 100 °C and 19 times too high at 400. Its activation energy was 54% (0.44 eV) over the slope through those four, which misses the bar of 25%, and the other methods' were 46 to 68% over. The search was widened after the first comparison, in which HSE06 had a factor of 14 and 61%. The four are from one study, by way of a later paper's figure, of films rich in H whose ratio we took to be 1:1:1, and don't lie on one line: deuterium's slope up to 200 °C is 0.89 eV, and H's from 300 °C is 1.29. In crystalline ZnO, where we set no bar as measured slopes disagree, HSE06's diffusivity at 300 °C was about 85 times two measured ones, which traps may lower. Models of films' anneals and transistors' drift that were built on like calculations have missed their tests against measurements.", "cell": {"name": "cell 2", "atoms": "In24 Ga24 Zn24 O96", "side_Å": 13.05, "film's_density_g/cm³": 5.75, "defects_per_cm³": "4e+20"}, "search": "432 relaxations and 362 tried hops (2 of them in the last stage) gave 385 minima and 270 saddles that were kept. Of those, 5 sites and 12 tops were converged at 540 eV and kept, which in r²SCAN at 300 °C have 100% of the defect's time and 91% of the resistance. The main ones are given.", "lowest_sites": [{"site": "O 143 (InZn2)", "hydrogen": [{"nearest_O_Å": 1.029, "next_O_Å": 1.47, "between_those_O_Å": 2.49, "nearest_O's_metals": "Zn at 1.98 Å (4 O), Zn at 1.99 Å (5 O), In at 2.13 Å (5 O)", "Bader_charge_e": 0.63}], "film's_change": {"furthest_move": "O by 1.34 Å", "move_over_0.5_Å": "2 O, 5 Zn and 1 In", "bonds_broken": "2 In–O and 3 Zn–O", "bonds_made": "2 In–O, 1 Ga–O and 4 Zn–O"}, "over_the_lowest_eV": {"r²SCAN": 0.0, "HSE06": 0.0, "DD-PBE0": 0.0, "HISS": 0.09, "HSE06, relaxed": 0.0}, "share_of_the_defect's_time_in_r²SCAN": {"100 °C": "100%", "400 °C": "99%"}}, {"site": "O 97 (InGaZn2)", "hydrogen": [{"nearest_O_Å": 1.031, "next_O_Å": 1.5, "between_those_O_Å": 2.52, "nearest_O's_metals": "Ga at 1.91 Å (4 O), Zn at 2.07 Å (4 O), In at 2.28 Å (6 O)", "Bader_charge_e": 0.63}], "film's_change": {"furthest_move": "O by 1.33 Å", "move_over_0.5_Å": "3 O, 3 Zn and 1 In", "bonds_broken": "3 In–O and 2 Zn–O", "bonds_made": "2 In–O, 1 Ga–O and 4 Zn–O"}, "over_the_lowest_eV": {"r²SCAN": 0.22, "HSE06": 0.2, "DD-PBE0": 0.19, "HISS": 0.27, "HSE06, relaxed": 0.24}, "share_of_the_defect's_time_in_r²SCAN": {"100 °C": "0%", "400 °C": "0%"}}, {"site": "O 119 (GaZn2)", "hydrogen": [{"nearest_O_Å": 0.984, "next_O_Å": 1.76, "between_those_O_Å": 2.62, "nearest_O's_metals": "Zn at 1.98 Å (4 O), Zn at 2.06 Å (4 O), Ga at 2.10 Å (5 O)", "Bader_charge_e": 0.61}], "film's_change": {"furthest_move": "Zn by 0.55 Å", "move_over_0.5_Å": "1 Zn", "bonds_made": "1 Zn–O"}, "over_the_lowest_eV": {"r²SCAN": 0.26, "HSE06": 0.17, "DD-PBE0": 0.12, "HISS": 0.0, "HSE06, relaxed": 0.21}, "share_of_the_defect's_time_in_r²SCAN": {"100 °C": "0%", "400 °C": "0%"}}], "lowest_way_across_in_r²SCAN": {"steps": 10, "sites": "O 116 (InGaZn), O 108 (InGaZn), O 76 (In2Zn), O 88 (In2Zn), O 145 (InGaZn), O 152 (InGaZn), O 124 (In3Ga), O 116 (InGaZn)"}, "limiting_steps": [{"step": "the proton moves to another O", "top": "a saddle", "sites": ["InZn2", "InGaZn2"], "H_moves_Å": 1.97, "film's_change": {"furthest_move": "Zn by 0.92 Å", "move_over_0.5_Å": "1 Zn and 2 O", "bonds_broken": "1 Zn–O", "bonds_made": "1 In–O, 1 Ga–O and 1 Zn–O"}, "hydrogen": [{"nearest_O_Å": 1.14, "next_O_Å": 1.32, "between_those_O_Å": 2.46, "nearest_O's_metals": "Ga at 1.97 Å (4 O), Zn at 2.03 Å (4 O), In at 2.36 Å (6 O)", "Bader_charge_e": 0.61}], "atoms_within_3.5_Å_of_the_moving_H_xyz": "H 0.00 0.00 0.00; O 0.76 0.23 -0.81; O -0.84 -0.29 0.97; Zn 0.85 -0.69 1.85; Zn 0.46 -1.61 -1.62; In 0.27 2.33 0.14; O 1.07 1.49 2.06; In -1.67 -2.24 0.81; O -1.35 -1.17 -2.44; Ga 2.35 1.06 -1.63; O -0.19 -3.11 -0.49; O 2.69 -0.71 1.54; Ga -2.18 0.48 -2.32; Zn -1.74 0.29 2.75; O -1.43 2.67 1.24; O 0.16 -2.62 2.10; O -3.17 0.91 -0.79; O 2.11 2.66 -0.83", "imaginary_wavenumber_cm⁻¹": 546, "over_the_lowest_site_eV": {"r²SCAN": 1.6, "HSE06": 1.66, "DD-PBE0": 1.67, "HISS": 1.82, "HSE06, relaxed": 1.7}, "prefactor_from_r²SCAN's_lowest_site_THz": {"100 °C": 120.0, "200 °C": 68.0, "300 °C": 47.0, "400 °C": 37.0}, "share_of_the_network's_resistance_in_r²SCAN": {"100 °C": "31%", "400 °C": "20%"}}, {"step": "the proton moves to another O", "top": "a saddle", "sites": ["InGa2", "InGaZn"], "H_moves_Å": 1.38, "film's_change": {"furthest_move": "Zn by 0.39 Å", "bonds_made": "1 Zn–O"}, "hydrogen": [{"nearest_O_Å": 1.178, "next_O_Å": 1.26, "between_those_O_Å": 2.29, "nearest_O's_metals": "Ga at 1.90 Å (5 O), Ga at 1.95 Å (4 O), In at 2.41 Å (6 O)", "Bader_charge_e": 0.61}], "atoms_within_3.5_Å_of_the_moving_H_xyz": "H 0.00 0.00 0.00; O -0.72 -0.59 0.72; O 1.08 0.66 0.06; Ga 0.26 0.71 1.79; O 0.66 -1.37 -1.95; In 2.35 -1.04 -0.49; In -0.55 -2.65 -0.50; Zn 1.54 1.72 -1.51; Ga -2.38 -1.10 1.50; O -0.85 2.02 2.25; Zn -0.97 -0.87 -2.94; O 1.45 -2.96 0.04; O -1.93 0.76 -2.59; Zn -2.95 1.31 -1.01", "imaginary_wavenumber_cm⁻¹": 1037, "over_the_lowest_site_eV": {"r²SCAN": 1.58, "HSE06": 1.6, "DD-PBE0": 1.59, "HISS": 1.66, "HSE06, relaxed": 1.63}, "prefactor_from_r²SCAN's_lowest_site_THz": {"100 °C": 32.0, "200 °C": 17.0, "300 °C": 12.0, "400 °C": 9.3}, "share_of_the_network's_resistance_in_r²SCAN": {"100 °C": "24%", "400 °C": "14%"}}, {"step": "the proton moves to another O", "top": "a saddle", "sites": ["In3Ga", "InGaZn"], "H_moves_Å": 2.46, "film's_change": {"furthest_move": "O by 0.53 Å", "move_over_0.5_Å": "1 O", "bonds_made": "1 In–O"}, "hydrogen": [{"nearest_O_Å": 1.24, "next_O_Å": 1.29, "between_those_O_Å": 2.5, "nearest_O's_metals": "Ga at 1.87 Å (4 O), In at 2.21 Å (6 O), Zn at 2.28 Å (5 O)", "Bader_charge_e": 0.6}], "atoms_within_3.5_Å_of_the_moving_H_xyz": "H 0.00 0.00 0.00; O 0.43 -1.16 0.03; O -0.75 1.02 -0.26; In -1.16 -1.26 -1.50; Ga 0.94 -1.48 1.79; Ga -2.49 0.77 0.45; O 0.66 0.12 2.58; O 0.54 -0.56 -2.67; O -2.68 -1.03 0.09; O 1.47 2.31 -1.10; Ga 1.03 1.23 -2.57; In -0.13 3.11 0.21; O -2.42 0.92 2.22; Zn 1.00 -3.22 -0.76", "over_the_lowest_site_eV": {"r²SCAN": 1.55, "HSE06": 1.59, "DD-PBE0": 1.59, "HISS": 1.64, "HSE06, relaxed": 1.62}, "share_of_the_network's_resistance_in_r²SCAN": {"100 °C": "19%", "400 °C": "14%"}, "sets_the_barrier_in": ["r²SCAN"]}, {"step": "the proton moves to another O", "top": "a saddle", "sites": ["InZn2", "In2Zn2"], "H_moves_Å": 3.01, "film's_change": {"furthest_move": "Zn by 0.53 Å", "move_over_0.5_Å": "1 Zn", "bonds_broken": "1 Zn–O", "bonds_made": "1 In–O"}, "hydrogen": [{"nearest_O_Å": 1.086, "next_O_Å": 1.36, "between_those_O_Å": 2.39, "nearest_O's_metals": "Zn at 1.91 Å (4 O), Zn at 1.97 Å (4 O), In at 2.13 Å (6 O)", "Bader_charge_e": 0.6}], "atoms_within_3.5_Å_of_the_moving_H_xyz": "H 0.00 0.00 0.00; O 0.06 -1.03 0.34; O 0.12 1.00 -0.92; Zn 1.55 -0.32 1.31; In -0.30 -1.22 -1.75; In -1.41 1.99 0.07; O -2.20 0.26 1.10; Zn -0.83 -2.33 1.52; O 1.37 1.46 2.20; O 3.03 -0.70 0.04; Ga -3.14 -0.91 0.09; Zn 0.99 2.75 -1.50; O -2.46 -1.56 -1.56; O 1.65 -1.95 -2.18", "imaginary_wavenumber_cm⁻¹": 352, "over_the_lowest_site_eV": {"r²SCAN": 1.5, "HSE06": 1.4, "DD-PBE0": 1.38, "HISS": 1.39, "HSE06, relaxed": 1.43}, "prefactor_from_r²SCAN's_lowest_site_THz": {"100 °C": 14.0, "200 °C": 12.0, "300 °C": 10.0, "400 °C": 9.7}, "share_of_the_network's_resistance_in_r²SCAN": {"100 °C": "3%", "400 °C": "3%"}, "sets_the_barrier_in": ["HISS"]}, {"step": "the proton turns on its O", "top": "a saddle", "sites": ["In2Ga"], "H_moves_Å": 2.08, "film's_change": {"furthest_move": "Ga by 0.99 Å", "move_over_0.5_Å": "1 Ga, 3 O and 1 Zn", "bonds_broken": "1 Ga–O and 1 Zn–O"}, "hydrogen": [{"nearest_O_Å": 0.979, "next_O_Å": 1.9, "between_those_O_Å": 2.66, "nearest_O's_metals": "Ga at 1.92 Å (4 O), In at 2.20 Å (5 O)", "Bader_charge_e": 0.6}], "atoms_within_3.5_Å_of_the_moving_H_xyz": "H 0.00 0.00 0.00; O -0.11 -0.54 0.81; O -0.78 -0.08 -1.73; Ga 1.38 -1.68 0.42; In -2.26 0.56 -0.38; O 2.43 -0.73 -0.71; O -1.35 2.31 0.17; Zn 0.47 2.65 0.05; Zn -0.01 1.50 -2.63; O 2.18 2.09 0.53; In 0.22 -0.79 2.97; O 0.99 -3.04 -0.69; Ga 3.27 0.78 -0.05; O 1.80 -1.85 2.17; Zn -0.53 -1.59 -2.95", "imaginary_wavenumber_cm⁻¹": 356, "over_the_lowest_site_eV": {"r²SCAN": 1.57, "HSE06": 1.47, "DD-PBE0": 1.42, "HISS": 1.29, "HSE06, relaxed": 1.51}, "prefactor_from_r²SCAN's_lowest_site_THz": {"100 °C": 0.34, "200 °C": 0.54, "300 °C": 0.73, "400 °C": 0.89}, "share_of_the_network's_resistance_in_r²SCAN": {"100 °C": "0%", "400 °C": "1%"}, "sets_the_barrier_in": ["HSE06", "DD-PBE0", "HSE06, relaxed"]}], "long-range_barrier_eV": {"r²SCAN": 1.55, "HSE06": 1.47, "DD-PBE0": 1.42, "HISS": 1.39, "HSE06, relaxed": 1.51}, "its_range_across_methods": {"eV": 0.16, "percent_of_their_mean": 11}, "that_barrier_plus_the_lowest_site's_formation_energy_eV": {"r²SCAN": 0.16, "HSE06": 0.31, "DD-PBE0": 0.71, "HISS": 0.69, "HSE06, relaxed": 0.35}, "level_(+1/−1)_between_the_lowest_forms,_with_H⁻_alone_at_−1,_from_the_conduction_edge_eV": {"r²SCAN": 1.03, "HSE06": 0.84, "DD-PBE0": 0.41, "HISS": 0.48, "HSE06, relaxed": 0.82}, "that_level_with_the_lower_of_H⁻_and_a_hydroxyl_beside_two_trapped_electrons_eV": {"r²SCAN": 0.71, "HSE06": 0.47, "DD-PBE0": 0.06, "HISS": 0.17, "HSE06, relaxed": 0.45}, "methods_agree_on_that_one's_sign": true, "note_on_it": "In r²SCAN it rests on a shallow trap, whose electrons the band may take in a larger cell.", "diffusivity": {"100 °C": {"log10_of_D_in_cm²/s": {"r²SCAN": -21.4, "HSE06": -21.7, "DD-PBE0": -21.6, "HISS": -19.5, "HSE06, relaxed": -22.1}, "range_in_decades": 2.6, "log10_of_D_at_the_edge": "the same", "proton's_over_deuteron's_in_r²SCAN": 2.7}, "200 °C": {"log10_of_D_in_cm²/s": {"r²SCAN": -17.1, "HSE06": -17.3, "DD-PBE0": -17.2, "HISS": -15.8, "HSE06, relaxed": -17.7}, "range_in_decades": 1.9, "log10_of_D_at_the_edge": {"r²SCAN": -17.1, "HSE06": -17.3, "DD-PBE0": -17.3, "HISS": -15.8, "HSE06, relaxed": -17.7}, "proton's_over_deuteron's_in_r²SCAN": 2.1}, "300 °C": {"log10_of_D_in_cm²/s": {"HSE06": -14.5, "HISS": -13.4, "HSE06, relaxed": -14.8}, "range_in_decades": 1.4, "log10_of_D_at_the_edge": "the same", "proton's_over_deuteron's_in_r²SCAN": 1.8}, "400 °C": {"log10_of_D_in_cm²/s": {"r²SCAN": -12.4, "HSE06": -12.5, "DD-PBE0": -12.4, "HISS": -11.7, "HSE06, relaxed": -12.7}, "range_in_decades": 1.0, "log10_of_D_at_the_edge": {"r²SCAN": -12.4, "HSE06": -12.5, "DD-PBE0": -12.5, "HISS": -11.7, "HSE06, relaxed": -12.7}, "proton's_over_deuteron's_in_r²SCAN": 1.6}}, "Arrhenius_fit_of_D": {"activation_energy_eV": {"r²SCAN": 1.49, "HSE06": 1.52, "DD-PBE0": 1.52, "HISS": 1.29, "HSE06, relaxed": 1.56}, "log10_of_D0_in_cm²/s": {"r²SCAN": -1.3, "HSE06": -1.1, "DD-PBE0": -1.1, "HISS": -2.1, "HSE06, relaxed": -1.1}}, "notes": ["The defect was undone at 46 minima of charge +1, and the film gained under 0.05 eV at each.", "At 2 of these sites and saddles the modes failed, or didn't suit a minimum or a saddle, so the others' stand in."], "run_times": ["rough r²SCAN relaxations of a search, in our DFT code, 52 runs (168 atoms): 31 to 244 s each on 4 vCPUs (AMD EPYC, Intel Xeon).", "rough r²SCAN searches for saddles, from guesses or nudged elastic bands, with their descents, in our DFT code, 120 runs (169 atoms): 550 to 3,922 s each on 4 vCPUs (AMD EPYC, Intel Xeon).", "rough r²SCAN nudged elastic bands with twice the images, and their saddles and descents, in our DFT code (169 atoms): 1,319 s on 8 vCPUs (AMD EPYC).", "rough r²SCAN searches for saddles, from guesses or nudged elastic bands, with their descents, in our DFT code, 2 runs (169 atoms): 251 to 430 s each on 8 vCPUs (AMD EPYC, Intel Xeon).", "r²SCAN relaxation and single point, in our DFT code, 5 runs (169 atoms): 13 to 18 s each on one H200.", "single points in HSE06, DD-PBE0, HISS, with the search for lower states, in our DFT code, 17 runs (169 atoms): 38 to 59 s each on one H200.", "HSE06 relaxation and single point, in our DFT code, 5 runs (169 atoms): 22 to 29 s each on one H200.", "the whole cell's rough r²SCAN force constants, by finite differences, in our DFT code, 17 runs (169 atoms): 123 to 158 s each on one H200.", "r²SCAN saddle search and single point, in our DFT code, 12 runs (169 atoms): 14 to 22 s each on one H200.", "HSE06 saddle search and single point, in our DFT code, 12 runs (169 atoms): 27 to 42 s each on one H200.", "the molecule H₂ in each method, in our DFT code (2 atoms): 52 s on one H200."]}